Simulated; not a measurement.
{"formula": "MgZn7O8", "space_group": "P3m1", "property": "vacancy", "of": {"defect": "Mg vacancy", "charge": 0}, "method": {"name": "r²SCAN supercell, relaxed in a fixed cell", "program": "dft", "known_error": "In 25 pure metals the vacancy's energy was 0.3 eV from the measured one on average and up to 1.1 eV off, and five vacancies other than O's in compounds with a gap were 0.2 to 1.1 eV too low; no alloy or metallic compound was checked, and of magnetic compounds only two oxides, whose O vacancies were 0.3 and 0.9 eV too high."}, "notes": ["It is in a supercell of 96 atoms that repeats every 10.4 Å.", "In the compound the chemical potential of Mg is at most its element's, and wherever it is lower, the vacancy costs less by as much.", "Only the neutral defect was calculated, though in a crystal with a gap a charged one may cost less.", "The remaining notes are on the crystal's structure and ground state.", "The gap of an oxide of Zn, Cd, In or tetravalent Sn in r²SCAN is often half the real one."], "caution": "Some of these results are doubtful; see the notes after them.", "structure": {"cell": {"a": 6.478, "c": 5.199}, "sites": [["Mg", "1a", 0, 0, 0], ["Zn", "1b", "1/3", "2/3", 0.4987], ["Zn", "3d", 0.5007, 0.4993, 0.998], ["Zn", "3d", 0.8332, 0.1668, 0.5005], ["O", "1a", 0, 0, 0.3792], ["O", "1b", "1/3", "2/3", 0.8799], ["O", "3d", 0.5001, 0.4999, 0.3796], ["O", "3d", 0.8342, 0.1658, 0.8809]], "relaxed_in": "r²SCAN", "starting_structure": "a calculated one from the Materials Project"}, "values": {"formation_energy_with_its_atom_put_in_its_element_eV": 8.66, "the_same_with_no_atom_moved_eV": 9.25, "element_as": "hcp Mg (space group P6_3/mmc)", "change_of_net_moment_muB": null}, "ground_state": {"method": "r²SCAN", "program": "dft", "energy_above_hull_meV_per_atom": 12, "magnetic_order": "none"}, "notes_on_the_results": {"notes": ["Relaxing moves the nearest atoms: 4 O by 0.18 to 0.58 Å outwards. The only distance that shortens by 0.4 Å or more, to under 3.6 Å, is Mg–O, from 3.23 to 2.34 Å.", "It has a moment of 1.68 μB. This cell's electrons don't divide between the spins in whole numbers, as a lone defect's would, so its moment is unsure. The crystal's gap in r²SCAN is 1.54 eV, and the vacancy leaves 2.0 empty states about 0.1 eV above the valence band.", "Many real oxides, nitrides and halides trap a hole on one or two anions beside a cation's vacancy, and a functional without exact exchange tends to spread it. So such a vacancy's empty levels may lie much deeper in the gap, and nothing here shows that it is a shallow acceptor.", "A learned potential (PET-OMat) gave DFT its first guess, and found no other low minimum by pushing the atoms around this vacancy. From the undistorted crystal, DFT reached the same energy. Two further starting structures for DFT had a new bond between two of the vacancy's anions. Those gave no clearly lower form. Also relaxed: the same site from a starting structure with bonded anions, 1.28 eV higher (its largest move is O's 0.91 Å and its shortest new contact is O–O at 1.51 Å); the same site from a starting structure with bonded anions, 1.57 eV higher (its largest move is O's 1.14 Å and its shortest new contact is O–O at 1.54 Å)."]}, "run_times": {"this_property": ["The learned potential PET-OMat, relaxations of a supercell with a vacancy (95 atoms, 1 defect position): 33 s on 16 vCPUs (Intel Xeon).", "r²SCAN relaxation in a fixed cell, 7 runs (2×2×2 k-mesh): from 24 s (96 atoms, 5 steps) to 72 s (95 atoms, spin-polarised, 4 steps) on 16 vCPUs (AMD EPYC), summing to 5.4 min.", "r²SCAN single point, 14 runs (95 atoms, spin-polarised): from 27 s (2×2×2 k-mesh) to 2.6 min (3×3×3 k-mesh) on 16 vCPUs (AMD EPYC), summing to 15 min.", "r²SCAN single point, 2 runs (16 atoms): 8 s (48 k-points) and 14 s (162 k-points) on 4 vCPUs (AMD EPYC).", "Together these used 5.7 vCPU-hours.", "Its runs, timed or not, include those on the perfect crystal, but not any shared ones behind its element's energy."]}}